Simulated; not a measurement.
{"formula": "C15H10O2", "space_group": "P-1", "property": "electric field gradients and quadrupole couplings", "method": {"name": "r²SCAN+rVV10", "program": "dft", "known_error": "In our tests on 74 crystals, 83 quadrupole couplings of various elements lay typically 10% from the measured ones, and within 25% four times in five, though small ones can be far off."}, "notes": ["The gradients are for atoms at rest. Vzz is the tensor's principal value of largest size. A coupling is the size of eQVzz/h, for the isotope's tabulated quadrupole moment Q (Stone, IAEA, INDC(NDS)-0833, 2021). A site's number counts its element's sites in the structure's order.", "Our tests had no ²H. Where water or a CH₃, NH₃ or NH₄ group turns, a measured coupling is an average, and can be far smaller.", "The remaining notes are on the crystal's structure and ground state.", "In a crystal of molecules, the gap in r²SCAN+rVV10 was typically 35 to 45% narrower than by G₀W₀ in our tests."], "caution": "Some of these results are doubtful; see the notes after them.", "structure": {"cell": {"a": 6.866, "b": 8.41, "c": 9.042, "alpha": 93.36, "beta": 92.9, "gamma": 98.24}, "sites": [["C", "2i", 0.0326, 0.4077, 0.169], ["C", "2i", 0.0254, 0.7213, 0.9335], ["C", "2i", 0.1046, 0.4977, 0.7815], ["C", "2i", 0.2224, 0.7593, 0.9899], ["C", "2i", 0.2534, 0.041, 0.7187], ["C", "2i", 0.2634, 0.8063, 0.5247], ["C", "2i", 0.2666, 0.8918, 0.1011], ["C", "2i", 0.3007, 0.5349, 0.835], ["C", "2i", 0.3417, 0.9155, 0.641], ["C", "2i", 0.34, 0.176, 0.3605], ["C", "2i", 0.3602, 0.6638, 0.9377], ["C", "2i", 0.3866, 0.7042, 0.4671], ["C", "2i", 0.4179, 0.2865, 0.4761], ["C", "2i", 0.4324, 0.9463, 0.1855], ["C", "2i", 0.4643, 0.075, 0.3012], ["H", "2i", 0.0829, 0.2082, 0.0243], ["H", "2i", 0.059, 0.3931, 0.7053], ["H", "2i", 0.1145, 0.806, 0.4785], ["H", "2i", 0.1865, 0.4363, 0.2075], ["H", "2i", 0.1438, 0.9544, 0.1267], ["H", "2i", 0.1869, 0.1661, 0.3211], ["H", "2i", 0.3328, 0.6184, 0.375], ["H", "2i", 0.3245, 0.3661, 0.5255], ["H", "2i", 0.4078, 0.4606, 0.7976], ["H", "2i", 0.513, 0.6909, 0.9783], ["O", "2i", 0.0928, 0.0826, 0.7052], ["O", "2i", 0.3951, 0.1205, 0.8234]], "relaxed_in": "r²SCAN+rVV10", "starting_structure": "a measured one from the Crystallography Open Database"}, "values": {"sites": {"C1": {"Vzz_1e21_V_per_m2": 2.85, "asymmetry": 0.22}, "C2": {"Vzz_1e21_V_per_m2": 2.92, "asymmetry": 0.25}, "C3": {"Vzz_1e21_V_per_m2": 3.11, "asymmetry": 0.11}, "C4": {"Vzz_1e21_V_per_m2": 2.58, "asymmetry": 0.4}, "C5": {"Vzz_1e21_V_per_m2": -3.76, "asymmetry": 0.5}, "C6": {"Vzz_1e21_V_per_m2": 3.38, "asymmetry": 0.11}, "C7": {"Vzz_1e21_V_per_m2": 2.42, "asymmetry": 0.27}, "C8": {"Vzz_1e21_V_per_m2": 2.94, "asymmetry": 0.17}, "C9": {"Vzz_1e21_V_per_m2": 1.88, "asymmetry": 0.76}, "C10": {"Vzz_1e21_V_per_m2": 2.8, "asymmetry": 0.16}, "C11": {"Vzz_1e21_V_per_m2": 2.96, "asymmetry": 0.17}, "C12": {"Vzz_1e21_V_per_m2": 2.71, "asymmetry": 0.12}, "C13": {"Vzz_1e21_V_per_m2": 3.21, "asymmetry": 0.07}, "C14": {"Vzz_1e21_V_per_m2": -3.31, "asymmetry": 0.83}, "C15": {"Vzz_1e21_V_per_m2": 2.87, "asymmetry": 0.39}, "H1": {"Vzz_1e21_V_per_m2": 2.84, "asymmetry": 0.07, "isotope": "2H", "quadrupole_coupling_size_MHz": 0.196, "highest_NQR_line_MHz": 0.151}, "H2": {"Vzz_1e21_V_per_m2": 2.89, "asymmetry": 0.07, "isotope": "2H", "quadrupole_coupling_size_MHz": 0.2, "highest_NQR_line_MHz": 0.153}, "H3": {"Vzz_1e21_V_per_m2": 2.82, "asymmetry": 0.06, "isotope": "2H", "quadrupole_coupling_size_MHz": 0.195, "highest_NQR_line_MHz": 0.149}, "H4": {"Vzz_1e21_V_per_m2": 2.92, "asymmetry": 0.07, "isotope": "2H", "quadrupole_coupling_size_MHz": 0.202, "highest_NQR_line_MHz": 0.155}, "H5": {"Vzz_1e21_V_per_m2": 2.82, "asymmetry": 0.11, "isotope": "2H", "quadrupole_coupling_size_MHz": 0.195, "highest_NQR_line_MHz": 0.151}, "H6": {"Vzz_1e21_V_per_m2": 2.85, "asymmetry": 0.07, "isotope": "2H", "quadrupole_coupling_size_MHz": 0.197, "highest_NQR_line_MHz": 0.151}, "H7": {"Vzz_1e21_V_per_m2": 2.93, "asymmetry": 0.07, "isotope": "2H", "quadrupole_coupling_size_MHz": 0.202, "highest_NQR_line_MHz": 0.155}, "H8": {"Vzz_1e21_V_per_m2": 2.86, "asymmetry": 0.06, "isotope": "2H", "quadrupole_coupling_size_MHz": 0.197, "highest_NQR_line_MHz": 0.151}, "H9": {"Vzz_1e21_V_per_m2": 2.9, "asymmetry": 0.06, "isotope": "2H", "quadrupole_coupling_size_MHz": 0.2, "highest_NQR_line_MHz": 0.153}, "H10": {"Vzz_1e21_V_per_m2": 2.87, "asymmetry": 0.06, "isotope": "2H", "quadrupole_coupling_size_MHz": 0.199, "highest_NQR_line_MHz": 0.152}, "O1": {"Vzz_1e21_V_per_m2": -14.1, "asymmetry": 0.04, "Vzz_axis": "at 88° to its shortest bond (to C)", "isotope": "17O", "quadrupole_coupling_size_MHz": 8.72, "highest_NQR_line_MHz": 2.62}, "O2": {"Vzz_1e21_V_per_m2": 14.1, "asymmetry": 0.36, "Vzz_axis": "at 33° to its shortest bond (to C)", "isotope": "17O", "quadrupole_coupling_size_MHz": 8.73, "highest_NQR_line_MHz": 2.56}}}, "ground_state": {"method": "r²SCAN+rVV10", "program": "dft", "energy_above_hull_meV_per_atom": 204, "magnetic_order": "none"}, "notes_on_the_results": {"notes": ["By Löwdin's projections, O1's p orbital along the axis of Vzz holds 1.80 electrons, and the two across it 1.47 each on average; O2's p orbital along the axis of Vzz holds 1.28 electrons, and the two across it 1.69 each on average. These counts move charge from anions to cations, so they compare only between sites with like neighbours, and to about 0.03 electron. In our tests such counts followed large changes of a gradient, but not always those of about 10%.", "Where the asymmetry is near 1, Vzz's sign and axis say little.", "The remaining notes are on the crystal's structure and ground state.", "Its volume ends 8% smaller than in the measured structure from which it began. The calculation leaves out thermal and zero-point expansion."]}, "run_times": {"this_property": ["r²SCAN+rVV10 single point with electric field gradients (54 atoms, 80 k-points): 23 s on 16 vCPUs (Intel Xeon).", "r²SCAN+rVV10 single point (54 atoms, 80 k-points): 57 s on 16 vCPUs (Intel Xeon).", "Together these used 21 vCPU-minutes."]}}